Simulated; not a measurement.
{"step": "SiHOH* → SiOH* + H*", "face": "tetragonal WSi₂(112)", "about": "Part of a network of reactions for the thermal atomic layer deposition of WSi2 on itself. The slab was cut from the crystal at rev-vdW-DF2's lattice (a = 3.226, c = 7.858 Å), and is 8.4 Å thick, with its lowest 57% of atoms held and Si outermost. In rev-vdW-DF2 it had the lowest surface energy of 19 endings of 9 low-index faces that aren't polar, each in its smallest cell, at chemical potentials midway between those of the film's equilibria with its two neighbouring solids. In rev-vdW-DF2's tests of this slab with Cl, CO and an adatom, a finer k-mesh than the energies' moved an energy of adsorption by up to 0.005 eV (0.3%), a wider cell (where the site was the same) by 0.04 eV (2.4%), and more held layers by 0.09 eV (5.5%), where the percentages are of those energies' mean size. Its outer atoms shift off their symmetric places, in patterns that lie within 0.02 eV a cell of one another. The film is taken to be this form of the crystal, though it may grow in another, or be amorphous.", "method": "Plane-wave PAW DFT in our DFT code. rev-vdW-DF2 made the structures and vibrations, from starts that learned potentials proposed, and r²SCAN+rVV10, optB88-vdW and RPBE are single points on those structures. optB88-vdW is close kin to rev-vdW-DF2, so their agreement shows little, and RPBE has no dispersion, so it binds large fragments too weakly. A star marks what is adsorbed. Each fragment is alone in its cell on a clean face, where a film that grows is crowded and rough. Energies are electronic, with no zero-point energy unless they say so. The slab is W24Si60, with its lowest 48 atoms held, in a cell of 1.24 nm² by 25 Å, with a dipole correction. Its k-mesh is 2×2 shifted for structures and 3×3 for energies, which are extrapolated from a Gaussian smearing of 0.2 eV. Each energy had a search for lower electronic states. rev-vdW-DF2's also tested for a magnet, and the other methods have spin only where it found one. Wavenumbers are with the slab held still, so by the reduced mass the stretch of a bond to one of its atoms is too low, by up to about half where that atom is much the lighter. Reactants and products are each at their lowest found, and apart, from runs that aren't among those timed here. Atoms count as bonded within 1.22 times the sum of their covalent radii plus 0.1 Å, and hollows of different stacking aren't told apart.", "search": "The learned potential PET-MAD began 18 scans and 40 guesses with the bonds half made, and refined the lowest, which it also tried at 24 other places. Another learned potential climbed from 32 copies of the lowest tops. DFT tried 4 of the lowest paths, and a lower one may exist. Moves between sites and conformers are taken to be faster than the step. One calculator jumped between all these structures, which is the likely cause of any warning on its trajectory's energy.", "known_errors": ["Against 15 barriers of small molecules on Ru, Rh, Ir and NiAl, derived from measurements (three are those of functionals that match molecular beams, one of them RPBE), the mean absolute error was 0.41 eV (46% of the mean size) in rev-vdW-DF2, 0.50 (55%) in r²SCAN+rVV10, 0.35 (39%) in optB88-vdW and 0.16 (18%) in RPBE. On average rev-vdW-DF2 put the 7 from the gas 0.56 eV (77%) too low, the 5 splittings on the surface 0.29 eV (31%) too low and the 3 recombinations 0.28 eV (22%) too high. In rev-vdW-DF2, 29 differences between them of over 0.2 eV (0.87 on average) were 58% off, and 86% had the right sign. So rev-vdW-DF2 missed our pass mark (0.2 eV and 25%, with differences under 50% off and 85% right in sign). RPBE met it. Trends between faces are barely tested. No measured case had a halogen, a precursor or a large ligand, or was on Mo or a silicide.", "A random 162 steps were searched again on PET-MAD alone, about three times as hard and from another seed. In rev-vdW-DF2 its top was over 0.1 eV lower (about 14% of a typical barrier) in 24, and that much higher in 11. Only 10 of the lower ones were converged saddles that lead to the products, and those were at most 0.5 eV lower.", "As a test of the program alone, VASP made r²SCAN+rVV10 single points on the same structures for 1099 steps of smaller fragments without spin. Its barriers differed from our DFT code's by a mean 0.004 eV (0.6% of their mean size), and by at most 0.03."], "outcome": "The top is a saddle that was converged on DFT's forces, with a negative curvature along its mode. DFT relaxations from its two sides gave the structures before and after it. Those could stop at 0.05 eV/Å, so either may be a shelf and no true minimum.", "top_above_the_reactants_eV": {"rev-vdW-DF2": 0.64, "r²SCAN+rVV10": 0.72, "optB88-vdW": 0.68, "RPBE": 0.66, "range": "0.08 eV, 12% of their mean size (0.08 eV without RPBE)"}, "reaction_energy_eV": {"rev-vdW-DF2": -0.13, "r²SCAN+rVV10": -0.22, "optB88-vdW": -0.04, "RPBE": -0.18, "range": "0.18 eV, 126% of their mean size (0.18 eV without RPBE)", "signs": "agree"}, "rates": {"about": "By transition-state theory, at kT/h over the highest in free energy of the top and the two sides, with no tunnelling, diffusion or count of equivalent paths. Where two fragments meet, a constant is per site, and is to be multiplied by both coverages. The adsorbate's atoms vibrate harmonically on a rigid slab, with imaginary modes and those under 50 cm⁻¹ raised to that, which understates the entropy of what is loosely bound.", "°C": [200, 300, 400], "forward": {"rev-vdW-DF2_zero_point_change_to_the_top_eV": -0.06, "rev-vdW-DF2_prefactor_over_the_top_at_300_°C_per_s": "6.3e+12", "log10_rate_constant_per_s": {"rev-vdW-DF2": [6.6, 7.8, 8.6], "r²SCAN+rVV10": [5.8, 7.0, 7.9], "optB88-vdW": [6.2, 7.4, 8.2], "RPBE": [6.3, 7.5, 8.3], "range": [0.8, 0.8, 0.7], "range_without_RPBE": [0.8, 0.8, 0.7]}}, "backward": {"rev-vdW-DF2_zero_point_change_to_the_top_eV": -0.03, "rev-vdW-DF2_prefactor_over_the_top_at_300_°C_per_s": "5.0e+12", "log10_rate_constant_per_s": {"rev-vdW-DF2": [4.8, 6.2, 7.2], "r²SCAN+rVV10": [3.0, 4.7, 5.9], "optB88-vdW": [5.4, 6.7, 7.6], "RPBE": [4.0, 5.6, 6.6], "range": [2.4, 2.0, 1.7], "range_without_RPBE": [2.4, 2.0, 1.7]}}}, "in_rev-vdW-DF2": {"apart": {"SiHOH*": "Si to 1 Si and 1 W", "H*": "H to 1 Si", "SiOH*": "Si to 4 Si and 1 W"}, "along_the_path": {"before": {"eV_against_the_top_on_the_structures_mesh": -0.03, "parting_Si3–H4_Å": 1.7, "bonded": "Si to 2 Si and 1 W; H to 1 W"}, "top": {"eV_against_the_top_on_the_structures_mesh": 0.0, "parting_Si3–H4_Å": 1.98, "bonded": "Si to 2 Si and 1 W; H to 1 W"}, "after": {"eV_against_the_top_on_the_structures_mesh": -0.09, "parting_Si3–H4_Å": 2.52, "bonded": "Si to 2 Si and 1 W; H to 1 Si and 1 W"}}, "at_the_top": {"bonds_to_the_slab_Å": {"Si3–Si(s)": [2.28, 2.29], "Si3–W(s)": [2.54], "H4–W(s)": [1.78]}, "own_bonds_Å": {"O1–H2": 0.97, "O1–Si3": 1.66}, "bader_charge_e": -0.19, "bader_charges_e": {"O1": -1.38, "H2": 0.58, "Si3": 0.92, "H4": -0.32}, "work_function_eV": {"clean": 4.63, "with_it": 4.26}, "d_band_centre_of_the_bonded_atoms_when_clean_eV": -0.31, "largest_move_of_a_slab_atom_Å": 0.57, "wavenumbers_cm-1": "332i 114 123 185 243 264 359 667 773 873 1697 3722", "structure_Å": "O1 0.00 0.00 2.50; H2 0.22 0.56 3.26; Si3 0.68 0.42 1.05; H4 1.02 -1.45 0.50; W(s) 0.53 -0.90 -1.12; Si(s) -0.46 1.70 -0.46; Si(s) 2.82 0.64 0.25"}}, "run_times": ["a search for a fragment's poses with the learned potential PET-MAD (88 atoms): 240 s on 16 vCPUs (AMD EPYC).", "a search for a step's saddles with the learned potential PET-MAD (88 atoms): 969 s on 16 vCPUs (AMD EPYC).", "rev-vdW-DF2 search for a saddle and its ends in our DFT code, with the learned potential PET-MAD choosing the steps, 2 runs (88 atoms): 721 to 869 s each on 16 vCPUs (AMD EPYC).", "rev-vdW-DF2 relaxation of a slab in our DFT code (84 atoms): 26 s on 16 vCPUs (AMD EPYC).", "rev-vdW-DF2 single point on a slab in our DFT code, with a search for lower electronic states, 3 runs (84 to 88 atoms): 16 to 342 s each on 16 vCPUs (AMD EPYC).", "r²SCAN+rVV10 single point on a slab in our DFT code, with a search for lower electronic states, 2 runs (84 to 88 atoms): 82 to 165 s each on 16 vCPUs (AMD EPYC).", "optB88-vdW single point on a slab in our DFT code, with a search for lower electronic states, 2 runs (84 to 88 atoms): 29 to 57 s each on 16 vCPUs (AMD EPYC).", "RPBE single point on a slab in our DFT code, with a search for lower electronic states, 2 runs (84 to 88 atoms): 19 to 42 s each on 16 vCPUs (AMD EPYC).", "searches for saddles and their ends with a learned potential, and not DFT (88 atoms): 23 s on one shared H100.", "rev-vdW-DF2 force constants of an adsorbate by finite differences in our DFT code (88 atoms): 624 s on 16 vCPUs (AMD EPYC)."]}